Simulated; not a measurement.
{"formula": "YAlO3", "space_group": "R-3c", "property": "Seebeck coefficient against doping and temperature", "of": {"carriers": "holes"}, "method": {"name": "Boltzmann equation at a constant relaxation time, on r²SCAN's bands with spin–orbit coupling", "program": "The DFT code and BoltzTraP2 26.3.1", "known_error": "In our only tests with gaps over 1 eV in r²SCAN, on three oxides and TiCoSb, whose gaps reach 2.2 eV, it fell short of all 14 measured coefficients, typically by a third."}, "notes": ["BoltzTraP2 interpolated the bands from 192 k-points that symmetry leaves distinct, and misses further points near the edges by about 2 meV.", "Each mass is that of one parabolic band with as many holes and the same conductivity or Seebeck coefficient.", "The values without an axis are for grains of all orientations side by side.", "While one sign of carrier conducts, the coefficient depends on how the relaxation time changes with energy, and not on its length. The second set of values has scattering in proportion to the density of states, which in doped crystals missed measurements by more, nearly always falling short, and sometimes had the wrong sign.", "Doping only moves the Fermi level in the static crystal's bands, which is crude at 10²¹ per cm³. Phonon drag and polarons are left out, and whether the crystal can be so doped or so heated isn't calculated.", "The remaining notes are on the crystal's structure and ground state.", "The gap in r²SCAN is typically 20 to 30% too narrow, by our tests."], "caution": "Some of these results are doubtful; see the notes after them.", "structure": {"cell": {"a": 5.261, "c": 12.638}, "sites": [["Y", "6a", 0, 0, 0.25], ["Al", "6b", 0, 0, 0], ["O", "18e", 0.4264, 0, 0.25]], "relaxed_in": "r²SCAN", "starting_structure": "a calculated one from the Open Quantum Materials Database"}, "values": {"net_doping_per_cm3": [1e+18, 1e+19, 1e+20, 1e+21], "seebeck_coefficient_microvolt_per_K": {"300 K": [566, 371, 195, 111], "600 K": [734, 536, 345, 190], "900 K": [821, 623, 426, 244]}, "seebeck_coefficient_with_scattering_by_density_of_states_microvolt_per_K": {"300 K": [487, 291, 111, 1], "600 K": [604, 406, 213, 58], "900 K": [688, 490, 294, 119]}, "seebeck_coefficient_by_axis_microvolt_per_K": {"a": {"300 K": [592, 397, 226, 135], "600 K": [770, 573, 380, 210], "900 K": [844, 646, 449, 260]}, "c": {"300 K": [557, 360, 182, 94], "600 K": [712, 514, 324, 174], "900 K": [803, 605, 409, 230]}}, "conductivity_over_relaxation_time_1e18_per_ohm_m_s": {"300 K": [0.023, 0.23, 2.1, 16], "600 K": [0.016, 0.16, 1.6, 13], "900 K": [0.012, 0.12, 1.2, 11]}, "conductivity_over_relaxation_time_by_axis_1e18_per_ohm_m_s": {"a": {"300 K": [0.0094, 0.094, 0.93, 10], "600 K": [0.009, 0.09, 0.9, 8.7], "900 K": [0.0078, 0.078, 0.78, 7.5]}, "c": {"300 K": [0.049, 0.49, 4.5, 28], "600 K": [0.031, 0.3, 2.9, 23], "900 K": [0.021, 0.21, 2.1, 18]}}, "fermi_level_below_the_valence_band_top_eV": {"300 K": [-0.1, -0.04, 0.03, 0.14], "600 K": [-0.29, -0.17, -0.05, 0.1], "900 K": [-0.51, -0.34, -0.16, 0.04]}, "conductivity_mass_in_electron_masses": {"300 K": [1.2, 1.2, 1.3, 1.8], "600 K": [1.7, 1.7, 1.8, 2.1], "900 K": [2.3, 2.3, 2.3, 2.6]}, "seebeck_mass_in_electron_masses": {"300 K": [1.8, 1.8, 2.0, 4.1], "600 K": [3.2, 3.2, 3.4, 4.4], "900 K": [4.2, 4.2, 4.3, 4.6]}, "highest_power_factor_over_relaxation_time_1e10_W_per_m_K2_s": {"300 K": 20, "600 K": 48, "900 K": 65}, "doping_at_that_power_factor_per_cm3": {"300 K": 1e+21, "600 K": 1e+21, "900 K": 1e+21}, "seebeck_coefficient_at_that_power_factor_microvolt_per_K": {"300 K": 111, "600 K": 190, "900 K": 244}, "gap_of_these_bands_eV": 5.67}, "ground_state": {"method": "r²SCAN", "program": "dft", "energy_above_hull_meV_per_atom": 26, "magnetic_order": "none"}, "notes_on_the_results": {"notes": ["The bands have a gap of 5.67 eV, against a gap of 5.67 eV without spin–orbit coupling.", "Within 0.3 eV of their top, the valence bands have maxima at Γ (one valley) and at the zone-boundary point k = (0, 0.5, 1) (3 valleys, 0.12 eV lower). Here k is in the reciprocal axes of the conventional cell. Valleys with a barrier of under 15 meV between them count as one.", "The highest power factor is sought among the dopings of 10¹⁷ to 10²¹ per cm³ that give the coefficient the carriers' own sign, and leave the Fermi level within 0.5 eV of the gap. At 300, 600 and 900 K it is still rising at one of those limits.", "The remaining notes are on the crystal's structure and ground state.", "The crystal lies 26 meV per atom above another structure of this formula, one from the Materials Project in space group Pnma."]}, "run_times": {"this_property": ["r²SCAN+SOC single point with band energies, 3 runs (10 atoms, 108 k-points): from 7 s (bands at 44 k-points) to 13 s (bands at 130 k-points) on 16 vCPUs (AMD EPYC), summing to 28 s.", "BoltzTraP2, band interpolation and Boltzmann transport (10 atoms, 14 bands, 192 irreducible k-points): 9 s on 4 vCPUs (Intel Xeon).", "BoltzTraP2, band interpolation and search for valleys (10 atoms, 14 bands, 192 irreducible k-points): 3 s on 4 vCPUs (Intel Xeon).", "Together these used 8.3 vCPU-minutes."]}}